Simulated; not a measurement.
{"formula": "FeGeP6", "space_group": "C2/m", "property": "relaxed structure and formation energy", "method": {"name": "r²SCAN", "program": "dft", "known_error": "On compounds other than oxides and halides in our tests, it missed measured formation enthalpies by 0.06 eV per atom and volumes by 1.6% on average. Its competing phases and elements may have used any of our builds. Put on one zero, their energies agreed within 0.13 meV per atom in nine of ten, but about one magnetic run in fifty ended in another state."}, "notes": ["A learned potential took the relaxation's first steps, and DFT finished it. No distortion of lower symmetry was looked for, except any that an order of spins or orbitals brings, so the crystal may be unstable against one.", "The hull is built from a list of measured and predicted phases of these elements, in the same method. Most of those were relaxed by a learned potential and then loosely by DFT, which in a few left the potential's cell as it was.", "In our tests the cohesive energies of 22 transition metals missed by 0.4 eV per atom on average, and a compound carries its elements' errors in proportion.", "The states at the Fermi level are averaged over about 0.1 eV.", "A label such as P1 counts that element's sites, in the structure's order.", "Our list of phases has no other structure of this formula, so none was compared.", "r²SCAN puts the magnetic metals Cr, Fe and Co too low in energy beside many of their compounds, so one that has been made can seem unstable, most of all where that element is among its competing phases. In our tests, the formation energies of CoSb, Co₂P, Zr₂Co, HfCo₂, FeGe, FeSi and Cr₃Si lay about 0.1 to 0.2 eV per atom above measured ones, but those of Pt's alloys with Cr or Fe (CrPt₃, FePt, FePt₃ and Fe₃Pt) lay about as far below."], "structure": {"cell": {"a": 11.237, "b": 8.006, "c": 7.991, "beta": 134.41}, "sites": [["Fe", "4e", 0.25, 0.25, 0], ["Ge", "4f", 0.25, 0.25, 0.5], ["P", "4i", 0.1307, 0, 0.2591], ["P", "4i", 0.1571, 0, 0.0122], ["P", "8j", 0.0215, 0.3622, 0.8794], ["P", "8j", 0.1354, 0.1441, 0.6562]], "relaxed_in": "r²SCAN", "before_relaxation": {"source": "a calculated one from the Alexandria database", "space_group": "C2/m", "cell": {"a": 11.281, "b": 8.043, "c": 8.036, "beta": 134.32}, "sites": [["Fe", "4e", 0.25, 0.25, 0], ["Ge", "4f", 0.25, 0.25, 0.5], ["P", "4i", 0.1291, 0, 0.2573], ["P", "4i", 0.1572, 0, 0.0115], ["P", "8j", 0.0225, 0.3622, 0.8812], ["P", "8j", 0.1355, 0.1429, 0.6576]]}}, "values": {"formation_energy_eV_per_atom": -0.126, "energy_above_hull_meV_per_atom": 100, "cohesive_energy_eV_per_atom": 3.73, "band_gap_eV": 0.0, "states_at_fermi_level_per_eV_per_atom": 0.09, "unenhanced_sommerfeld_coefficient_mJ_per_K2_per_mol_of_atoms": 0.21, "density_g_per_cm3": 4.07, "volume_Å3_per_atom": 16.05, "magnetic_order": "none", "dimensions_of_bonding": 3, "is_polar": false, "nearest_neighbours_Å": {"P–P": 2.19, "Fe–P": 2.21, "Ge–P": 2.43}, "neighbours": {"Fe": "6 P (2 at 2.21, 2 at 2.23 and 2 at 2.29 Å) [FeP₆ octahedron, angles 80 to 100°]", "Ge": "6 P (2 at 2.43, 2 at 2.49 and 2 at 2.52 Å) [GeP₆ octahedron, angles 79 to 101°]", "P1": "2 P at 2.19 and 2.31 Å and 2 Ge at 2.43 Å", "P2": "2 P at 2.19 and 2.31 Å and 2 Fe at 2.29 Å", "P3": "1 Fe at 2.21 Å, 2 P at 2.21 and 2.29 Å and 1 Ge at 2.52 Å", "P4": "2 P at 2.20 and 2.31 Å, 1 Fe at 2.23 Å and 1 Ge at 2.49 Å"}, "shortest_distances_of_other_pairs_Å": {"Fe–Ge": 4.0}, "lowest_mixture_of_other_formulas": [{"formula": "FeP4", "space_group": "C2/c", "share_of_atoms": 0.625, "formation_energy_eV_per_atom": -0.353, "structure_is_from": "the Materials Project"}, {"formula": "GeP", "space_group": "C2/m", "share_of_atoms": 0.25, "formation_energy_eV_per_atom": -0.024, "structure_is_from": "the Materials Project"}, {"formula": "P", "share_of_atoms": 0.125}], "energy_above_that_mixture_meV_per_atom": 100}, "notes_on_the_results": {"notes": ["Through its 6 P, Fe shares corners with 2 Fe (Fe–P–Fe 122°) and 4 Ge. Through its 6 P, Ge shares corners with 4 Fe and 2 Ge (Ge–P–Ge 111°).", "The formation energy is relative to ferromagnetic bcc Fe, diamond Ge and black P (measured enthalpies usually start from red P or else from white P, which lies higher).", "No lower state came from starting with parallel or opposed spins.", "It has no gap, as the valence and conduction bands overlap, by at least 0.25 eV."]}, "run_times": {"relaxation_and_ground_state": ["The learned potential PET-OMat, first guess at the structure, which DFT may not use (16 atoms): 13 s on 4 vCPUs (AMD EPYC).", "r²SCAN single point, 2 runs (16 atoms): 19 s (32 k-points, spin-polarised) and 24 s (5×5×5 k-mesh, light settings) on 4 vCPUs (Intel Xeon).", "r²SCAN single point, 9 runs: from 6 s (16 atoms, 105 k-points, spin-polarised, light settings) to 14 s (32 atoms, 54 k-points, spin-polarised, light settings) on 16 vCPUs, summing to 96 s.", "r²SCAN relaxation (16 atoms, 180 k-points, 6 steps): 17 s on 16 vCPUs (Intel Xeon).", "r²SCAN single point with band energies, 3 runs (16 atoms, 192 k-points): from 8 s (bands at 26 k-points) to 22 s (bands at 11 k-points) on 16 vCPUs, summing to 44 s.", "Together these used 46 vCPU-minutes."]}}